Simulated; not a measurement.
{"formula": "RbAuCl2", "space_group": "P6_3/mmc", "property": "effective masses", "method": {"name": "r²SCAN+rVV10 without spin–orbit coupling or phonons, as the bare bands' conductivity masses, averaged over each edge's carriers at 300 K", "program": "The DFT code and BoltzTraP2 26.3.1", "known_error": "We have no test on bands as narrow as its holes', whose masses depend strongly on the functional, and whose real carriers often hop as small polarons, while in our tests the electrons' masses of 12 semiconductors were 8% off HSE06's."}, "notes": ["A carrier's mass is the harmonic mean over directions.", "The distance to the next band is the least at one k-point, among the states within 0.1 eV of the edge.", "Spin–orbit coupling on its heavy atoms can change the masses markedly.", "Spin–orbit coupling splits a degenerate valence top, and can make the holes' density-of-states mass lighter.", "The remaining notes are on the crystal's structure and ground state.", "In our tests on compounds of Rh, Ir, Pd, Pt or Au with oxygen or a halogen, the gap in r²SCAN+rVV10 was typically 30 to 50% narrower than HSE06's, which may itself be too wide.", "With spin–orbit coupling a gap in r²SCAN+rVV10 is usually too narrow, so it needn't be nearer the real one than the gap without."], "structure": {"cell": {"a": 5.132, "c": 14.436}, "sites": [["Rb", "2a", 0, 0, 0], ["Au", "2c", "1/3", "2/3", 0.25], ["Cl", "4f", "1/3", "2/3", 0.0929]], "relaxed_in": "r²SCAN+rVV10", "starting_structure": "a calculated one from the Alexandria database"}, "values": {"electron_mass_mₑ": 0.75, "electron_masses_by_direction_mₑ": {"in the ab plane": 1.0, "along c": 0.47}, "electron_density_of_states_mass_mₑ": 0.79, "effective_density_of_conduction_states_at_300_K_per_cm3": 1.7e+19, "conduction_bottom_at": "Γ", "distance_to_the_next_conduction_band_eV": 0.64, "hole_mass_mₑ": 3.3, "hole_masses_by_direction_mₑ": {"in the ab plane": 12, "along c": 1.3}, "hole_density_of_states_mass_mₑ": 9.2, "effective_density_of_valence_states_at_300_K_per_cm3": 7e+20, "valence_top_at": "Γ", "distance_to_the_next_valence_band_eV": 0.0}, "ground_state": {"method": "r²SCAN+rVV10", "program": "dft", "energy_above_hull_meV_per_atom": 137, "magnetic_order": "none"}, "notes_on_the_results": {"notes": ["Two bands meet at the valence top, to within 5 meV."]}, "run_times": {"this_property": ["r²SCAN+rVV10 single point with band energies (8 atoms, 50 k-points, bands at 20 k-points): 24 s on 4 vCPUs (Intel Xeon).", "r²SCAN+rVV10 single point with band energies, 5 runs (8 atoms, 50 k-points): from 5 s to 32 s (both of those: bands at 320 k-points) on 16 vCPUs, summing to 62 s.", "BoltzTraP2, band interpolation and Boltzmann transport (8 atoms, 8 bands, 524 irreducible k-points): 16 s on 4 vCPUs (AMD EPYC).", "Together these used 19 vCPU-minutes."]}}